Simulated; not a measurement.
{"formula": "GdCuOTe", "space_group": "P4/nmm", "property": "magnetic ground state among collinear orders", "method": {"name": "r²SCAN", "program": "dft", "known_error": "On compounds whose moments are Gd's in our tests, it told rightly whether a magnet has a net moment or is an antiferromagnet in 74 of 88, and gave a net moment to 14 of the 68 antiferromagnets. Its competing phases and elements may have used any of our builds. Put on one zero, their energies agreed within 0.13 meV per atom in nine of ten, but about one magnetic run in fifty ended in another state."}, "notes": ["The moments are spins alone, and a site's is that within a sphere whose radius is about 0.4 of its atom's shortest bond.", "The values with spin–orbit coupling rest on a further run, with no atom moved and the spins started along c. All the others leave it out.", "The gap in r²SCAN is typically 20 to 30% too narrow, by our tests.", "With spin–orbit coupling a gap in r²SCAN is usually too narrow, so it needn't be nearer the real one than the gap without."], "caution": "Some of these results are doubtful; see the notes after them.", "values": {"magnetic_order": "antiferromagnetic", "kind_of_order_is_decided_in_this_method": true, "net_moment_μB_per_formula_unit": 0.0, "site_moments_μB": {"Gd": [6.85, -6.85]}, "with_spin_orbit": {"sizes_of_spin_moments_μB": {"Gd": 6.83}}, "without_it_on_the_same_k_points": {"sizes_of_spin_moments_μB": {"Gd": 6.85}}, "list_of_orders": [{"order": "spins opposed in all of the Gd–Gd pairs at 3.61 Å, none at 4.02 Å and none at 7.71 Å", "energy_meV_per_magnetic_atom": -4.9}, {"order": "the ground state's order (spins opposed in all of the Gd–Gd pairs at 3.61 Å, none at 4.02 Å and all at 7.71 Å)", "energy_meV_per_magnetic_atom": -4.8}, {"order": "spins opposed in half of the Gd–Gd pairs at 3.61 Å, all at 4.02 Å and half at 7.71 Å", "energy_meV_per_magnetic_atom": -4.4}, {"order": "spins opposed in half of the Gd–Gd pairs at 3.61 Å, half at 4.02 Å and half at 7.71 Å", "energy_meV_per_magnetic_atom": -3.4}, {"order": "parallel spins", "energy_meV_per_magnetic_atom": 0}]}, "structure": {"origin_choice": 2, "cell": {"a": 4.021, "c": 9.378}, "sites": [["Gd", "2c", 0.25, 0.25, 0.3818], ["Cu", "2a", 0.75, 0.25, 0], ["O", "2b", 0.75, 0.25, 0.5], ["Te", "2c", 0.25, 0.25, 0.8167]], "relaxed_in": "r²SCAN", "starting_structure": "a calculated one from the Open Quantum Materials Database"}, "ground_state": {"method": "r²SCAN", "program": "dft", "energy_above_hull_meV_per_atom": 33}, "notes_on_the_results": {"notes": ["By their coarse meshes of k-points, the list's energies can be several meV off.", "Spins are opposed in all of the Gd–Gd pairs at 3.61 Å and in none at 4.02 Å. The spins form alternating (001) layers, 2.2 to 7.2 Å apart.", "This is the lowest state found from seven collinear starts. The list's distances and energies, per Gd, are from rougher runs with fewer k-points, on the structure relaxed from parallel spins. With the full k-points, and relaxed only where that promised a gain, this state lies 4.8 meV per Gd below parallel spins. Relaxing this order promised next to no gain, so its structure is the one to which the parallel start relaxed. The order that is lowest in the list has no final run to set against this one, so the pattern of the opposed spins is in doubt. The list leaves out further states, from −2.1 up."]}}